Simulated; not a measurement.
{"formula": "Zr2Co2In", "space_group": "P4/mbm", "property": "magnetocrystalline anisotropy and orbital moments", "method": {"name": "r²SCAN with spin–orbit coupling, in the projected form, by second variation, summed by tetrahedra, without the spins' canting", "program": "dft", "known_error": "On 20 ferromagnetic metals in our tests, given their measured structures and orders, it had the measured easy direction for 16 and the anisotropy constant within a factor of two for 10, but another order can reverse its sign. r²SCAN has no unique form for spins that can tilt. On 60 random magnets with small cells, in the DFT code but with smearing, older PAW data and coarser k-meshes, the spin–orbit part in its multicollinear form, which we trust less, differed from the projected form's by a median of 21%, and had the other sign for 6."}, "notes": ["These values belong to the calculated collinear order, which may well not be the real one, and another order would have others.", "The anisotropy is for 0 K, and includes the dipolar energy. We haven't tested the orbital moments against measurements.", "The remaining notes are on the crystal's structure and ground state.", "r²SCAN puts the magnetic metals Cr, Fe and Co too low in energy beside many of their compounds, so one that has been made can seem unstable, most of all where that element is among its competing phases.", "r²SCAN can give a metal moments that are too large, or that the real one lacks, and can choose the wrong order."], "values": {"anisotropy_constant_MJ_per_m3": -0.64, "anisotropy_energy_meV_per_magnetic_atom": -0.17, "easy_plane_at_right_angles_to": "c", "direction_is_clear_of_the_k_point_error": true, "orbital_moments_μB": {"spins along c": {"Co": 0.059}, "spins along a": {"Co": 0.061}}}, "structure": {"cell": {"a": 7.229, "c": 3.337}, "sites": [["Zr", "4g", 0.1738, 0.6738, 0], ["Co", "4h", 0.3827, 0.8827, 0.5], ["In", "2b", 0, 0, 0.5]], "relaxed_in": "r²SCAN", "starting_structure": "a calculated one from the Materials Project"}, "ground_state": {"method": "r²SCAN", "program": "dft", "energy_above_hull_meV_per_atom": 1, "magnetic_order": "antiferromagnetic"}, "notes_on_the_results": {"notes": ["In the calculated order, spins are parallel out to 3.34 Å, and opposed in all of the Co–Co pairs at 4.09 Å and in none at 4.11 Å. The real crystal's pattern can be another.", "Spin–orbit coupling is added to the collinear state by second variation. In r²SCAN the spin moments within atomic spheres are Zr ±0.03, Co ±1.41 μB.", "The spins lie in the plane at right angles to c. Along c they cost 0.175 meV per magnetic atom more, so K = −0.64 MJ/m³, to within about 0.03 from the k-points and how they are summed.", "In meV per magnetic atom, the energy along a less that along c is made of −0.160 from spin–orbit coupling in second variation with smearing, −0.019 from removing the smearing and +0.004 from the dipolar fields between the atoms (without a sample's shape). Half the change in each element's spin–orbit energy is Zr −0.025, Co −0.151, In +0.017. That splits what two elements cause together equally between them, and would add up to the first part if second order were exact.", "Orbital moments are means over a site's atoms, projected on orthogonalised (Löwdin) atomic orbitals, in second variation, and positive where parallel to the atom's spin.", "The dipolar part is summed over the spin density of the run without spin–orbit coupling. It leaves out each atom's field on itself, taking an atom to be all the points that lie nearest to it. With touching spheres as the atoms, it would be +0.003 meV per magnetic atom, in place of +0.004.", "In its projected form, r²SCAN sees the spin density only along the direction that is being tested, so a tilt of the spins away from that direction has no exchange field. Symmetry lets the spins cant when they lie along some of these directions. The projected form leaves out the energy of that canting, which can exceed the whole anisotropy, and reverse its sign.", "The finest k-mesh has 2,200 points. The directions' energies are summed on it by tetrahedra, which have no smearing but converge more slowly with the k-mesh. The density, the spin and orbital moments and the elements' shares have a Gaussian smearing of 0.1 eV. The PAW data and the cutoff, of 561 eV, are the defaults of the DFT code."]}, "run_times": {"this_property": ["r²SCAN single point (10 atoms, 275 k-points, spin-polarised): 34 s on 4 vCPUs (Intel Xeon).", "NumPy and SciPy, dipolar sum over the spin density: 7 s on 4 vCPUs (Intel Xeon).", "r²SCAN single point with force-theorem magnetic anisotropy, continued from the converged state (10 atoms, 275 k-points, 2,200-point k-mesh for the non-self-consistent bands, spin-polarised): 6.4 min on 4 vCPUs (Intel Xeon).", "Together these used 28 vCPU-minutes."]}}